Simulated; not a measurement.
{"formula": "LaTe", "space_group": "Fm-3m", "property": "relaxed structure and ground state", "method": {"name": "rev-vdW-DF2", "program": "VASP 6.6.1", "in_general": "The crystal is relaxed with density functional theory in VASP, a plane-wave PAW code, using rev-vdW-DF2, a nonlocal van der Waals functional, with spin. DFT starts from a learned potential's guess (PET-MAD or PET-OMat) where that lies near the starting structure, and from the starting structure too where the guess goes far. A few collinear magnetic orders are tried wherever a moment survives, and the relaxation keeps the starting symmetry unless such an order lowers it. All this is at 0 K, for perfectly ordered crystals, without zero-point energy, spin–orbit coupling or a Hubbard U. VASP gives the energies, forces and stresses, and our own optimiser moves the atoms and the cell, with the stress corrected for the finite cutoff."}, "values": {"volume_Å3_per_atom": 33.46, "density_g_per_cm3": 6.61, "formation_energy_eV_per_atom": -1.608, "band_gap_eV": 0.0, "magnetic_order": "none"}, "structure": {"cell": {"a": 6.445}, "sites": [["La", "4a", 0, 0, 0], ["Te", "4b", 0.5, 0.5, 0.5]], "relaxed_in": "rev-vdW-DF2", "starting_structure": "a measured one from the Crystallography Open Database", "before_relaxation": {"space_group": "Fm-3m", "cell": {"a": 6.436}, "sites": [["La", "4a", 0, 0, 0], ["Te", "4b", 0.5, 0.5, 0.5]]}}, "measured": ["Measured at an unlisted temperature: a = 6.436 Å (Ramsey et al., Inorganic Chemistry 4, 1154, 1965; COD 4344351). The relaxed volume is 0.4% larger."], "notes_on_the_results": {"notes": ["Relaxed LaTe: space group Fm-3m, 2 atoms in the primitive cell, 33.46 Å³ per atom, 6.61 g/cm³", "Neighbours: La has 6 Te at 3.22 Å [LaTe₆ octahedron]. Te has 6 La at 3.22 Å.", "Formation energy: −1.608 eV per atom, from double hcp La (space group P6_3/mmc) and trigonal Te (space group P3_121).", "Magnetism: no moments. No lower state came from starting with parallel spins.", "Band gap (rev-vdW-DF2): none, so it is a metal. The density of states at the Fermi level, averaged over about 0.1 eV, is 0.76 per eV per atom."]}, "run_times": {"this_calculation": ["VASP, rev-vdW-DF2 single point, 3 runs (2 atoms, light settings): from 12 s (9×9×9 k-mesh) to 20 s (9×9×9 k-mesh, spin-polarised) on 16 vCPUs, summing to 45 s.", "The learned potential PET-OMat, finite-difference Hessian to precondition DFT's relaxation, 2 runs (2 atoms): 13 to 14 s each on 4 vCPUs (AMD EPYC).", "VASP, rev-vdW-DF2 relaxation, 2 runs (2 atoms): 27 s (9×9×9 k-mesh, 2 steps) and 51 s (12×12×12 k-mesh, 3 steps) on 16 vCPUs (AMD EPYC).", "VASP, rev-vdW-DF2 single point with band energies (2 atoms, 9×9×9 k-mesh, bands at 72 k-points): 26 s on 16 vCPUs (AMD EPYC).", "Together these used 42 vCPU-minutes."]}}